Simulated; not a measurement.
{"formula": "Ba2InSbO", "space_group": "P2_1/m", "property": "refractive index and optical absorption", "method": {"name": "r²SCAN+rVV10 by independent particles, moved to HSE06's gap, without excitons, local fields, phonons or spin–orbit coupling", "program": "dft", "known_error": "In our tests on 54 crystals with direct gaps over 1.2 eV, it missed the refractive index measured below the gap by 3% on average, while Abbe numbers were about a quarter too high, and absorption near the edge was often only half the measured."}, "notes": ["If p, d or f levels of Sb form a band edge, spin–orbit coupling mixes them, which can shrink the spread between polarisations.", "Coordinates of k are in the reciprocal axes of the conventional cell.", "The remaining notes are on the crystal's structure and ground state.", "The gap of an oxide of Zn, Cd, In or tetravalent Sn in r²SCAN+rVV10 is often half the real one."], "values": {"refractive_index_at_long_wavelengths": 3.17, "electronic_permittivity": 10.1, "refractive_index_at_589_nm": 3.38, "refractive_index_at_589_nm_by_polarisation": {"at 47° from c": 2.87, "at 32° from a": 3.38, "along b": 3.83}, "birefringence_at_long_wavelengths": 0.622, "birefringence_at_589_nm": 0.96, "abbe_number": null, "onset_of_direct_absorption_at_1_per_μm_eV": 0.68, "onset_above_band_gap_eV": 0.16, "onset_of_direct_absorption_at_10_per_μm_eV": 1.64, "direct_absorption_at_589_nm_per_μm": 23, "efficiency_of_an_ideal_solar_cell_0.5_μm_thick_by_direct_absorption_percent": 14.2}, "structure": {"cell": {"a": 7.034, "b": 4.582, "c": 10.242, "beta": 104.78}, "sites": [["Ba", "2e", 0.1768, 0.25, 0.395], ["Ba", "2e", 0.7092, 0.25, 0.9151], ["In", "2e", 0.6479, 0.25, 0.3285], ["Sb", "2e", 0.1793, 0.25, 0.7939], ["O", "2e", 0.3454, 0.25, 0.212]], "relaxed_in": "r²SCAN+rVV10", "starting_structure": "a calculated one from the Alexandria database"}, "ground_state": {"method": "r²SCAN+rVV10", "program": "dft", "energy_above_hull_meV_per_atom": 45, "magnetic_order": "none"}, "notes_on_the_results": {"notes": ["Every transition is moved up by 0.15 eV, which makes the least direct gap 0.68 eV, as in HSE06. The band gap in HSE06 is 0.52 eV, and without phonons nothing is absorbed between the two.", "The transition across r²SCAN+rVV10's least direct gap, at a point near k = (0.47, 0, −0.58), is allowed: its Kane energy 2|p|²/m is 1.09 eV, as a mean over polarisations.", "Some polarisation reaches 1 per μm at 0.68 eV, and each has done so by 1.03 eV. But they don't all reach it at once until 1.58 eV.", "Up to 8 eV, the mean ε₂, smoothed, has peaks of 2.2 at 0.9 eV, 9.2 at 2.4 eV and 11 at 3.2 eV.", "Light of 589 nm lies above the direct gap, so the index there is the real part of a complex one, which we haven't tested and which can change fast with the wavelength. The mean index doesn't rise from 656 nm to 486, where it is 3.58 and 2.96, so it has no Abbe number.", "Sunlight (AM1.5G) offers 66.1 mA/cm² above the band gap of 0.52 eV, of which a film 500 nm thick on a mirror, with no reflection at its front, absorbs 59.4 by direct transitions. With only the radiative loss of a perfect absorber with that gap, a film's efficiency would be 14.2%.", "The onsets share the error of HSE06's gap. In our tests on 27 semiconductors to which it gave under 1 eV, HSE06 missed the measured gap by 0.2 eV on average."]}, "run_times": {"this_property": ["HSE06 single point with band energies (10 atoms, 50 k-points, bands at 6 k-points): 37 s on 16 vCPUs (AMD EPYC).", "r²SCAN+rVV10 single point with independent-particle optics, 2 runs (10 atoms, 100 k-points): 39 s (1 k-point for the optics, 37 empty bands) and 15 min (76 empty bands) on 4 vCPUs (AMD EPYC).", "Together these used 72 vCPU-minutes."]}}